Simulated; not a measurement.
{"material": "amorphous InGaZnO₄", "defect": "Cu in place of Ga", "method": "These results are calculated by density functional theory, in the hybrid HSE06 unless a key names another functional. The film is modelled by 6 periodic cells, with no surface, which were chosen from 8 for a low energy and a wide gap. First the learned potential PET-MAD-S 1.6 quenched them from the melt at about 60 K/ps, with springs to keep hot anions from pairing. r²SCAN then aged each by keeping whichever of over 100 local disturbances lowered it, and r²SCAN+rVV10 relaxed it to zero stress. Plain r²SCAN then relaxed its atoms once more. Each site is a random Ga atom of a cell. The film only relaxes about the defect, and isn't melted or annealed with it, so an impurity that was there during growth may be bonded otherwise. Our plane-wave PAW DFT code relaxed each charge at fixed volume and spin, first in r²SCAN (500 eV) from distorted starts and from the neighbouring charges' structures, and then in HSE06 (450 eV) from the best of those, at the k-point (¼, ¼, ¼), with Γ too for the band edges. Spin–orbit coupling and zero-point motion are left out. Charged cells have Kumagai and Oba's correction, and vertical levels that of Gake et al., both in our own code, with the film's dielectric constants from perturbation theory in r²SCAN, at Γ in one to three of its cells.", "known_error": "In our tests, mostly on vacancies, H and main-group guests in oxides and nitrides, a site's thermodynamic level in HSE06 moved by 0.05 eV in VASP at the same structures (root mean square), by 0.2 in a cell four times as large, and by 0.2 with 60% more starts, which moved a mean of six sites by 0.1. Most hardly moved, and a few by 1 eV or more. Those starts moved HSE06's vertical levels by 0.4 eV, and formation energies in both HSE06 and r²SCAN by 0.2, apart from two sites in Si₃N₄. Where we compared them, HSE06's gaps of such cells lay from about 1.5 eV under measured ones (SiO₂ and AlN) to about 1 over (Nb₂O₅), so whether a level near an edge is in a real film's gap isn't settled.", "check_against_measurements": "In HSE06, eleven vertical levels in amorphous oxides were 0.9 eV from measured absorption, photoemission and detrapping energies (root mean square), which misses our bar of 0.6, though an absorption also has the attraction that these leave out. The error in a change was 1.2 eV, against 2.1 for predicting none. HSE06's thermodynamic levels in two silicate glasses failed against redox potentials in melts: under 80% of pairs were in order, and changes were worse than predicting none. A melt compensates each charge and these cells don't, and the errors follow the defect's charge, by about 1 eV for each unit.", "definitions": "A level is the Fermi level at which two relaxed charges are equal in energy, whatever barrier lies between them. A vertical level keeps the atoms of its first charge, and has no attraction between electron and hole. Each method's edges are its own highest filled and lowest empty levels of the same cell with nothing added. They can be tail states, and they and the film's own traps can lie on the miscoordinated atoms that a fast quench leaves. U is the level at which a charge gains an electron less that at which it loses one. It is given only at sites where every carrier is on or beside the defect, and the spin on the Cu changes in both steps with no bond between anions made or broken, so its mean needn't be the difference of the mean levels. A carrier counts as spread if under about half of it lies in a sphere of 15 atoms' volume. So small a cell can't hold a shallow, hydrogen-like state. A state with no unpaired electron is spin-restricted. Each method has its own state of each charge, which is the lowest that it found, except that one with a spread carrier has to be 0.7 eV lower to count, and one with a carrier trapped elsewhere 0.5 eV. Charges that weren't tried can be lower, as the film itself can trap further carriers. A bond is any contact within 0.45 Å of the covalent radii's sum that no third atom bridges at over 80°. Formation energies have the Fermi level at the method's own valence edge, and exchange atoms with fcc Cu and α-Ga. They leave out what the glass itself gained, where undoing the defect shows a gain. If the Cu held all the change, its formal valence would be the charge plus 3. An atom's spin or share is that in its Voronoi cell.", "charges_tried": ["+1", "0", "−1", "−2"], "site": "1 of 6", "place_angstrom": [7.44, 6.81, 6.64], "bonds_of_the_Ga_that_was_there_in_r2scan": "O at 1.82, O at 1.84, O at 1.87, O at 1.88 Å", "the_host_cells_atoms_by_number_of_bonds_in_r2scan": {"Ga": {"4": 6, "5": 8, "6": 1}, "In": {"5": 6, "6": 9}, "O": {"2": 1, "3": 20, "4": 38, "5": 1}, "Zn": {"4": 11, "5": 3, "6": 1}}, "structure_before_relaxing_made_from_the_r2scan_host": {"lattice_angstrom": [[10.942, -0.154, -0.306], [-0.154, 10.827, 0.158], [-0.302, 0.157, 10.75]], "positions_angstrom": {"Ga1": [3.92, 10.62, 8.98], "Ga2": [4.67, 2.75, 1.48], "Ga3": [8.18, 0.43, 5.32], "Ga4": [5.01, 9.77, 6.33], "Ga5": [0.41, 10.18, 9.8], "Ga6": [4.98, 7.7, 8.51], "Ga7": [7.88, 6.59, 10.1], "Ga8": [2.89, 10.76, 1.01], "Ga9": [5.82, 5.01, 3.67], "Ga10": [0.45, 5.38, 10.34], "Ga11": [8.26, 3.6, 6.56], "Ga12": [8.92, 6.56, 2.73], "Ga13": [6.26, 7.88, 3.9], "Ga14": [8.37, 9.06, 1.46], "In15": [-0.2, 1.94, 5.29], "In16": [5.55, 2.37, 5.08], "In17": [5.66, 10.84, 2.97], "In18": [5.35, 5.43, 0.11], "In19": [1.69, 7.91, 7.05], "In20": [1.86, 0.28, 6.72], "In21": [2.35, 1.67, 3.27], "In22": [3.07, 6.03, 2.58], "In23": [0.12, 4.09, 2.6], "In24": [2.75, 7.51, -0.29], "In25": [2.45, 4.02, 5.53], "In26": [0.57, 8.9, 2.4], "In27": [7.82, 9.44, 8.82], "In28": [8.68, 3.73, 10.2], "In29": [10.15, 1.23, 0.97], "O30": [9.84, 9.07, 9.24], "O31": [10.08, 5.34, 3.38], "O32": [4.79, 6.64, 4.02], "O33": [7.09, 9.92, 10.76], "O34": [3.82, 6.34, 9.24], "O35": [3.52, 3.52, 7.54], "O36": [9.29, 3.31, 8.1], "O37": [1.39, 9.42, 11.23], "O38": [9.79, 8.13, 3.26], "O39": [4.58, 4.26, 5.17], "O40": [9.6, 5.67, 9.81], "O41": [1.33, 4.12, 9.21], "O42": [6.87, 3.57, 4.03], "O43": [8.33, 0.29, 7.45], "O44": [0.33, 1.56, 7.42], "O45": [2.93, 1.9, 1.26], "O46": [1.66, 6.07, 0.93], "O47": [4.3, 7.04, 1.15], "O48": [4.81, 9.42, 4.46], "O49": [6.53, 3.07, 7.01], "O50": [3.78, 11.0, 7.17], "O51": [2.11, 4.25, 3.4], "O52": [8.77, 2.26, 5.42], "O53": [2.21, -0.34, 2.62], "O54": [9.93, 10.03, 1.48], "O55": [2.04, 1.89, 5.3], "O56": [8.43, 5.36, 6.09], "O57": [6.29, 0.52, 5.81], "O58": [7.02, 4.96, 10.36], "O59": [2.82, 0.84, 9.75], "O60": [5.72, 6.28, 7.21], "O61": [6.14, 7.41, 10.08], "O62": [4.22, 3.69, 10.53], "O63": [6.76, 8.94, 2.45], "O64": [2.45, 5.96, 6.43], "O65": [1.06, 6.87, 9.0], "O66": [7.18, 8.17, 5.47], "O67": [4.83, 4.52, 2.15], "O68": [5.95, 9.24, 7.88], "O69": [6.26, 1.79, 1.43], "O70": [7.18, 6.3, 3.23], "O71": [4.48, 1.68, 3.42], "O72": [1.47, 9.47, 5.53], "O73": [0.13, 1.08, 10.25], "O74": [8.47, 7.42, 11.72], "O75": [7.66, 0.65, 3.5], "O76": [-0.36, 7.47, 6.56], "O77": [9.75, 10.63, 5.23], "O78": [3.97, 8.96, 9.68], "O79": [1.44, 9.65, 8.36], "O80": [11.18, 1.84, 2.84], "O81": [5.44, 1.08, 9.13], "O82": [4.58, 10.18, 1.33], "O83": [0.31, 4.06, 5.92], "O84": [2.0, 7.68, 3.3], "O85": [8.15, 7.33, 8.29], "O86": [9.11, 3.06, 1.6], "O87": [3.84, 8.24, 6.88], "O88": [8.72, 1.49, -0.64], "O89": [0.32, 3.55, 0.58], "Zn90": [0.23, 3.51, 7.78], "Zn91": [1.79, 2.4, -0.31], "Zn92": [9.68, 1.3, 8.42], "Zn93": [5.19, 4.44, 7.19], "Zn94": [7.72, 2.47, 2.73], "Zn95": [6.65, 0.99, 10.67], "Zn96": [2.66, 5.19, 8.29], "Zn97": [6.65, 1.21, 7.69], "Zn98": [10.31, 8.85, 5.02], "Zn99": [5.57, 8.6, 0.63], "Zn100": [10.29, 5.62, 5.32], "Zn101": [4.0, 2.49, 9.1], "Zn102": [2.89, 9.17, 4.14], "Zn103": [4.2, 6.64, 5.83], "Zn104": [10.15, 7.34, 8.29], "Cu105": [7.44, 6.81, 6.64]}}, "gap_in_hse06_ev": 2.77, "gap_in_r2scan_ev": 1.57, "levels": [{"charges": "+1/0", "above_valence_edge_in_hse06_ev": 0.69, "below_conduction_edge_in_hse06_ev": 2.08, "above_valence_edge_in_r2scan_ev": -0.13}, {"charges": "0/−1", "above_valence_edge_in_hse06_ev": 0.9, "below_conduction_edge_in_hse06_ev": 1.87, "above_valence_edge_in_r2scan_ev": 0.63}, {"charges": "−1/−2", "above_valence_edge_in_hse06_ev": 3.51, "below_conduction_edge_in_hse06_ev": -0.74, "above_valence_edge_in_r2scan_ev": 2.42, "notes_on_hse06": ["Here it lies above the conduction edge, so charge −2 is at best metastable."]}], "vertical_levels": [{"from_charge": "0", "to_charge": "−1", "above_valence_edge_in_hse06_ev": 1.84, "below_conduction_edge_in_hse06_ev": 0.93}, {"from_charge": "−1", "to_charge": "0", "above_valence_edge_in_hse06_ev": 0.07, "below_conduction_edge_in_hse06_ev": 2.7}, {"from_charge": "−1", "to_charge": "−2", "above_valence_edge_in_hse06_ev": 4.35, "below_conduction_edge_in_hse06_ev": -1.58, "notes_on_hse06": ["Here it lies within the conduction band."]}, {"from_charge": "−2", "to_charge": "−1", "above_valence_edge_in_hse06_ev": 2.44, "below_conduction_edge_in_hse06_ev": 0.33}], "u_by_charge_in_hse06_ev": {"−1": 2.62}, "states_in_hse06": [{"charge": "+1", "unpaired_electrons": 1, "carriers": "on or beside the defect", "lowest_of_the_charges_tried_at_fermi_levels": "below 0.69 eV", "formation_energy_in_r2scan_ev": 4.81, "correction_included_in_hse06_ev": 0.11, "bonds_of_the_added_Cu": "O at 1.85, O at 1.89, O at 1.90, O at 2.07 Å", "new_bonds_between_anions": ["O56–O60 at 1.45 Å"], "atoms_with_most_spin": [{"atom": "Cu105", "spin": 0.69}], "other_minima": [{"uncorrected_energy_over_this_in_hse06_ev": 0.22, "unpaired_electrons": 1, "carriers": "some trapped elsewhere in the film"}, {"uncorrected_energy_over_this_in_hse06_ev": 0.16, "unpaired_electrons": 3, "carriers": "some trapped elsewhere in the film"}, {"uncorrected_energy_over_this_in_hse06_ev": 0.32, "unpaired_electrons": 3}, {"uncorrected_energy_over_this_in_hse06_ev": 0.61, "unpaired_electrons": 1, "carriers": "some trapped elsewhere in the film"}, {"uncorrected_energy_over_this_in_hse06_ev": 0.7, "unpaired_electrons": 3}], "unpaired_electrons_tried_in_either_method": [1, 3], "starts": {"HSE06": 7, "r²SCAN": 17}, "largest_force_ev_per_angstrom": 0.048, "relaxed_positions_of_atoms_that_moved_over_0.15_angstrom": {"Ga1": [3.78, 10.55, 8.94], "Ga3": [8.14, 0.39, 5.16], "Ga4": [5.17, 9.64, 6.16], "Ga5": [0.51, 10.28, 9.71], "Ga11": [8.26, 3.43, 6.63], "In18": [5.45, 5.36, 0.02], "In24": [2.63, 7.62, -0.16], "In27": [8.0, 9.48, 8.92], "O30": [10.03, 9.05, 9.1], "O32": [4.75, 6.68, 3.87], "O34": [4.64, 5.9, 8.54], "O39": [4.63, 4.44, 5.24], "O40": [9.74, 5.7, 9.7], "O47": [4.23, 6.89, 0.93], "O48": [4.65, 9.54, 4.32], "O50": [3.87, 10.82, 7.11], "O56": [8.43, 5.22, 6.23], "O58": [7.16, 4.97, 10.44], "O60": [7.1, 5.78, 6.16], "O65": [1.46, 6.82, 8.96], "O66": [6.76, 8.6, 5.38], "O68": [6.18, 9.06, 7.82], "O79": [1.66, 9.7, 8.37], "O84": [2.02, 7.71, 3.14], "O85": [8.15, 7.37, 8.46], "O87": [4.05, 8.07, 6.82], "Zn93": [5.31, 4.57, 7.22], "Zn97": [6.57, 1.1, 7.64], "Zn103": [4.04, 6.57, 5.62], "Cu105": [7.21, 7.56, 6.83]}}, {"charge": "0", "unpaired_electrons": 2, "carriers": "on or beside the defect", "lowest_of_the_charges_tried_at_fermi_levels": "above 0.69 eV and below 0.90 eV", "formation_energy_in_r2scan_ev": 4.68, "bonds_of_the_added_Cu": "O at 1.86, O at 1.89, O at 1.89, O at 1.90 Å", "atoms_with_most_spin": [{"atom": "Cu105", "spin": 1.02}, {"atom": "O60", "spin": 0.28, "from_the_added_atom_angstrom": 1.9, "bonds": "Cu at 1.90, Zn at 1.93, Ga at 2.08, Zn at 2.09 Å"}, {"atom": "O85", "spin": 0.24, "from_the_added_atom_angstrom": 1.9, "bonds": "Cu at 1.89, Zn at 2.02, Ga at 2.02, In at 2.19 Å"}, {"atom": "O56", "spin": 0.17, "from_the_added_atom_angstrom": 1.9, "bonds": "Ga at 1.81, Cu at 1.86, Zn at 2.04 Å"}], "other_minima": [{"uncorrected_energy_over_this_in_hse06_ev": 0.54, "unpaired_electrons": 0}, {"uncorrected_energy_over_this_in_hse06_ev": 2.59, "unpaired_electrons": 2, "carriers": "some away from the defect"}], "unpaired_electrons_tried_in_either_method": [0, 2], "starts": {"HSE06": 3, "r²SCAN": 13}, "largest_force_ev_per_angstrom": 0.015, "relaxed_positions_of_atoms_that_moved_over_0.15_angstrom": {"Ga1": [4.06, 10.58, 8.94], "Ga4": [5.15, 9.66, 6.28], "O66": [6.71, 8.32, 5.67], "O68": [5.87, 9.37, 8.04], "O70": [7.19, 6.38, 3.47]}}, {"charge": "−1", "unpaired_electrons": 1, "carriers": "on or beside the defect", "lowest_of_the_charges_tried_at_fermi_levels": "above 0.90 eV", "formation_energy_in_r2scan_ev": 5.31, "correction_included_in_hse06_ev": 0.11, "bonds_of_the_added_Cu": "O at 1.89, O at 1.90, O at 1.98, O at 2.17 Å", "atoms_with_most_spin": [{"atom": "Cu105", "spin": 0.78}], "unpaired_electrons_tried_in_either_method": [1], "starts": {"HSE06": 1, "r²SCAN": 11}, "largest_force_ev_per_angstrom": 0.017, "relaxed_positions_of_atoms_that_moved_over_0.15_angstrom": {"Ga1": [4.08, 10.54, 8.92], "Ga4": [5.17, 9.63, 6.27], "Ga13": [6.12, 7.96, 3.92], "O30": [9.87, 9.2, 9.18], "O56": [8.51, 5.33, 6.22], "O66": [6.69, 8.38, 5.64], "O68": [5.86, 9.37, 8.06], "O70": [7.18, 6.39, 3.49], "Cu105": [7.4, 6.83, 6.46]}}, {"charge": "−2", "unpaired_electrons": 0, "carriers": "on or beside the defect", "formation_energy_in_r2scan_ev": 7.73, "correction_included_in_hse06_ev": 0.53, "bonds_of_the_added_Cu": "O at 1.92, O at 1.94, O at 2.30, O at 2.40 Å", "other_minima": [{"uncorrected_energy_over_this_in_hse06_ev": 0.35, "unpaired_electrons": 2, "carriers": "some away from the defect"}], "unpaired_electrons_tried_in_either_method": [0, 2], "starts": {"HSE06": 2, "r²SCAN": 11}, "largest_force_ev_per_angstrom": 0.014, "relaxed_positions_of_atoms_that_moved_over_0.15_angstrom": {"Ga1": [4.1, 10.52, 8.9], "Ga4": [5.18, 9.62, 6.24], "O30": [9.88, 9.29, 9.06], "O40": [9.53, 5.53, 10.01], "O48": [4.67, 9.52, 4.34], "O56": [8.59, 5.31, 6.17], "O60": [5.6, 6.26, 7.36], "O65": [0.92, 6.9, 9.06], "O66": [6.69, 8.51, 5.57], "O68": [5.83, 9.37, 8.06], "O85": [8.19, 7.38, 8.52], "Zn104": [10.09, 7.47, 8.19], "Cu105": [7.53, 6.9, 6.27]}}]}